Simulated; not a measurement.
{"formula": "C16H14Br2S2", "space_group": "P1", "property": "orbital make-up of the electronic states", "method": {"name": "r²SCAN+rVV10, with Löwdin's projections of the states", "program": "our DFT code", "known_error": "In our tests on 61 crystals, our DFT code and VASP agreed within 0.05 eV on a centre and 1 point on a share nine times in ten, but another choice of orbitals often changes a share by 10 to 60% of itself, and typically moves a centre by 0.1 eV, or by 0.3 for an early metal's d and 0.7 for a metal's p."}, "notes": ["Our DFT code projects the states on free atoms' orbitals, made orthogonal by Löwdin's method, and our own script averages over energy, so counts and shares are approximate.", "A shell's centre is the mean energy of the middle 80% of its filled states, over all its element's atoms, and its marks are the means around their 10% and 90% points. Its count includes its share of the bonds, so a formally empty shell has one too.", "Energies are from the valence-band top, and states are counted down to −12 eV, or −17 for C 2p, S 3p and Br 4p. A shell may have gaps between its marks, so its centre is a mean and needn't be a level. Weight in a distant band can pull a mark far out, and the centre too.", "The shares of the highest filled and the lowest empty state are means over any states that are degenerate with them. Those within 0.3 eV can differ, since a flatter band nearby can outweigh that state.", "The rest of the states lies in shells that aren't named, such as most elements' outer s, or in no orbital, as between the atoms.", "These states are calculated without spin–orbit coupling, which would split Br 4p.", "The remaining notes are on the crystal's structure and ground state.", "In a crystal of molecules, the gap in r²SCAN+rVV10 was typically 35 to 45% narrower than by G₀W₀ in our tests."], "structure": {"cell": {"a": 6.755, "b": 9.823, "c": 12.039, "alpha": 91.77, "beta": 104.2, "gamma": 103.34}, "sites": [["C", "1a", 0, 0, 0], ["C", "1a", 0.0042, 0.7864, 0.6223], ["C", "1a", 0.01, 0.9874, 0.4995], ["C", "1a", 0.0166, 0.1105, 0.9302], ["C", "1a", 0.0959, 0.0283, 0.1177], ["C", "1a", 0.1116, 0.2476, 0.978], ["C", "1a", 0.1901, 0.1654, 0.1654], ["C", "1a", 0.1915, 0.2775, 0.0966], ["C", "1a", 0.2657, 0.4495, 0.5685], ["C", "1a", 0.2695, 0.6484, 0.4421], ["C", "1a", 0.2751, 0.4262, 0.1523], ["C", "1a", 0.3268, 0.6019, 0.5508], ["C", "1a", 0.35, 0.786, 0.4225], ["C", "1a", 0.4559, 0.6987, 0.6414], ["C", "1a", 0.472, 0.9297, 0.9222], ["C", "1a", 0.4917, 0.8803, 0.5114], ["C", "1a", 0.5371, 0.8362, 0.6216], ["C", "1a", 0.5533, 0.079, 0.9765], ["C", "1a", 0.5578, 0.1953, 0.9126], ["C", "1a", 0.5968, 0.0244, 0.4863], ["C", "1a", 0.6327, 0.1075, 0.095], ["C", "1a", 0.6536, 0.3311, 0.9616], ["C", "1a", 0.6705, 0.4085, 0.5772], ["C", "1a", 0.726, 0.2435, 0.1445], ["C", "1a", 0.7329, 0.5981, 0.445], ["C", "1a", 0.7489, 0.3581, 0.0793], ["C", "1a", 0.7794, 0.5526, 0.5545], ["C", "1a", 0.8152, 0.7351, 0.4257], ["C", "1a", 0.8698, 0.8565, 0.9499], ["C", "1a", 0.8771, 0.5024, 0.1277], ["C", "1a", 0.9253, 0.6484, 0.6409], ["C", "1a", 0.9448, 0.8344, 0.5143], ["H", "1a", 0.0876, 0.943, 0.1729], ["H", "1a", 0.1086, 0.8601, 0.6929], ["H", "1a", 0.0986, 0.4024, 0.5299], ["H", "1a", 0.1147, 0.3329, 0.9228], ["H", "1a", 0.175, 0.0315, 0.5443], ["H", "1a", 0.1679, 0.5742, 0.3711], ["H", "1a", 0.2573, 0.1869, 0.2577], ["H", "1a", 0.2888, 0.4278, 0.2447], ["H", "1a", 0.2994, 0.4323, 0.6597], ["H", "1a", 0.3101, 0.8182, 0.336], ["H", "1a", 0.3121, 0.8855, 0.93], ["H", "1a", 0.4328, 0.4723, 0.1419], ["H", "1a", 0.4633, 0.9258, 0.8305], ["H", "1a", 0.4982, 0.665, 0.7274], ["H", "1a", 0.5204, 0.1035, 0.5106], ["H", "1a", 0.584, 0.0275, 0.3942], ["H", "1a", 0.6292, 0.0207, 0.1484], ["H", "1a", 0.6474, 0.9093, 0.6907], ["H", "1a", 0.6218, 0.5261, 0.3757], ["H", "1a", 0.6636, 0.4176, 0.9077], ["H", "1a", 0.6795, 0.4043, 0.6687], ["H", "1a", 0.7486, 0.3295, 0.5544], ["H", "1a", 0.797, 0.5816, 0.0905], ["H", "1a", 0.8411, 0.8453, 0.8563], ["H", "1a", 0.9017, 0.5165, 0.2207], ["H", "1a", 0.9471, 0.7745, 0.9836], ["H", "1a", 0.9488, 0.0902, 0.8377], ["H", "1a", 0.9891, 1.007, 0.4092], ["S", "1a", 0.1309, 0.5542, 0.092], ["S", "1a", 0.3965, 0.3427, 0.4976], ["S", "1a", 0.616, 0.8039, 0.9862], ["S", "1a", 0.8715, 0.0934, 0.5651], ["Br", "1a", 0.0176, 0.5927, 0.7917], ["Br", "1a", 0.4363, 0.1727, 0.7508], ["Br", "1a", 0.736, 0.7838, 0.2719], ["Br", "1a", 0.8318, 0.2657, 0.3079]], "relaxed_in": "r²SCAN+rVV10", "starting_structure": "a measured one from the Crystallography Open Database"}, "values": {"filled_shells": {"C 2p": {"electrons_per_atom": 3.1, "centre_eV": null, "lower_mark_eV": null, "upper_mark_eV": -1.3}, "H 1s": {"electrons_per_atom": 0.7, "centre_eV": -5.81, "lower_mark_eV": -10.1, "upper_mark_eV": -2.8}, "S 3p": {"electrons_per_atom": 4.2, "centre_eV": -2.4, "lower_mark_eV": null, "upper_mark_eV": -0.2}, "Br 4p": {"electrons_per_atom": 5.1, "centre_eV": -2.75, "lower_mark_eV": -6.0, "upper_mark_eV": -1.3}}, "shares_within_0.3_eV_of_the_valence_band_top_percent": {"S 3p": 53, "C 2p": 38, "H 1s": 4, "Br 4p": 4, "the rest": 2}, "shares_within_0.3_eV_of_the_conduction_band_bottom_percent": {"C 2p": 78, "S 3p": 7, "H 1s": 4, "Br 4p": 1, "the rest": 10}, "shares_of_the_highest_filled_state_percent": {"S 3p": 48, "C 2p": 44, "H 1s": 3, "Br 4p": 3, "the rest": 2}, "shares_of_the_lowest_empty_state_percent": {"C 2p": 76, "S 3p": 7, "H 1s": 4, "Br 4p": 1, "the rest": 12}}, "ground_state": {"method": "r²SCAN+rVV10", "program": "our DFT code", "energy_above_hull_meV_per_atom": 154, "magnetic_order": "none"}, "notes_on_the_results": {"notes": ["Part of C 2p lies far down, among the s bands, which pull its lower mark down to −11.9 eV, and can pull its centre too, which comes out at −5.54 eV, so neither is given as a value.", "Part of S 3p lies far down, among the s bands, which pull its lower mark down to −7.7 eV, so that isn't given as a value."]}, "run_times": {"this_property": ["Our DFT code, r²SCAN+rVV10 single point with density of states (68 atoms, 36 k-points, 270-point k-mesh for the density of states): 14 min on 16 vCPUs (Intel Xeon)."]}}